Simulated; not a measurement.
{"formula": "C9H13NO2S", "space_group": "P2_1", "property": "orbital make-up of the electronic states", "method": {"name": "r²SCAN+rVV10, with Löwdin's projections of the states", "program": "our DFT code", "known_error": "In our tests on 61 crystals, our DFT code and VASP agreed within 0.05 eV on a centre and 1 point on a share nine times in ten, but another choice of orbitals often changes a share by 10 to 60% of itself, and typically moves a centre by 0.1 eV, or by 0.3 for an early metal's d and 0.7 for a metal's p."}, "notes": ["Our DFT code projects the states on free atoms' orbitals, made orthogonal by Löwdin's method, and our own script averages over energy, so counts and shares are approximate.", "A shell's centre is the mean energy of the middle 80% of its filled states, over all its element's atoms, and its marks are the means around their 10% and 90% points. Its count includes its share of the bonds, so a formally empty shell has one too.", "What a shell has below the lowest energy that is counted, as in the 2s bands of N, O and F, is left out, so its count can be short.", "Energies are from the valence-band top, and states are counted down to −12 eV. A shell may have gaps between its marks, so its centre is a mean and needn't be a level. Weight in a distant band can pull a mark far out, and the centre too.", "The shares of the highest filled and the lowest empty state are means over any states that are degenerate with them. Those within 0.3 eV can differ, since a flatter band nearby can outweigh that state.", "The rest of the states lies in shells that aren't named, such as most elements' outer s, or in no orbital, as between the atoms.", "The remaining notes are on the crystal's structure and ground state.", "In a crystal of molecules, the gap in r²SCAN+rVV10 was typically 35 to 45% narrower than by G₀W₀ in our tests."], "structure": {"cell": {"a": 8.011, "b": 5.709, "c": 10.132, "beta": 96.43}, "sites": [["C", "2a", 0.1002, 0.0016, 0.3452], ["C", "2a", 0.1403, 0.0701, 0.4765], ["C", "2a", 0.1521, 0.7828, 0.3048], ["C", "2a", 0.2351, 0.928, 0.568], ["C", "2a", 0.2492, 0.6393, 0.3944], ["C", "2a", 0.2715, 1, 0.7105], ["C", "2a", 0.2929, 0.7117, 0.525], ["C", "2a", 0.3695, 0.833, 0.0557], ["C", "2a", 0.3984, 0.558, 0.6207], ["H", "2a", 0.0115, 0.8197, 0.1233], ["H", "2a", 0.0274, 0.1156, 0.2752], ["H", "2a", 0.0956, 0.2379, 0.5083], ["H", "2a", 0.2196, 0.1726, 0.7267], ["H", "2a", 0.2156, 0.8765, 0.7756], ["H", "2a", 0.2879, 0.4683, 0.3631], ["H", "2a", 0.3, -0.0104, 0.0211], ["H", "2a", 0.3376, 0.5319, 0.7111], ["H", "2a", 0.4066, 0.0027, 0.7425], ["H", "2a", 0.4205, 0.3876, 0.5776], ["H", "2a", 0.4545, 0.7783, 0.9847], ["H", "2a", 0.4383, 0.8644, 0.1531], ["H", "2a", 0.5208, 0.6384, 0.6515], ["O", "2a", 0.1223, 0.5771, 0.9458], ["O", "2a", 0.3123, 0.4059, 0.1309], ["N", "2a", 0.0949, 0.706, 0.1733], ["S", "2a", 0.2237, 0.6061, 0.0722]], "relaxed_in": "r²SCAN+rVV10", "starting_structure": "a measured one from the Crystallography Open Database"}, "values": {"filled_shells": {"C 2p": {"electrons_per_atom": 2.9, "centre_eV": -4.62, "lower_mark_eV": -8.3, "upper_mark_eV": -1.1}, "H 1s": {"electrons_per_atom": 0.6, "centre_eV": -5.37, "lower_mark_eV": -9.2, "upper_mark_eV": -2.9}, "O 2p": {"electrons_per_atom": 4.8, "centre_eV": -4.04, "lower_mark_eV": -7.6, "upper_mark_eV": -2.5}, "N 2p": {"electrons_per_atom": 3.7, "centre_eV": -5.33, "lower_mark_eV": -10.0, "upper_mark_eV": -1.3}, "S 3p": {"electrons_per_atom": 1.4, "centre_eV": -7.53, "lower_mark_eV": -8.9, "upper_mark_eV": -5.1}}, "shares_within_0.3_eV_of_the_valence_band_top_percent": {"C 2p": 75, "N 2p": 15, "H 1s": 5, "S 3p": 1, "O 2p": 1, "the rest": 2}, "shares_within_0.3_eV_of_the_conduction_band_bottom_percent": {"C 2p": 84, "H 1s": 4, "S 3p": 1, "N 2p": 1, "O 2p": 1, "the rest": 9}, "shares_of_the_highest_filled_state_percent": {"C 2p": 75, "N 2p": 16, "H 1s": 5, "S 3p": 1, "O 2p": 1, "the rest": 3}, "shares_of_the_lowest_empty_state_percent": {"C 2p": 83, "H 1s": 7, "N 2p": 1, "the rest": 9}}, "ground_state": {"method": "r²SCAN+rVV10", "program": "our DFT code", "energy_above_hull_meV_per_atom": 155, "magnetic_order": "none"}, "notes_on_the_results": {"notes": ["The remaining notes are on the crystal's structure and ground state.", "Its volume ends 8% smaller than in the measured structure from which it began. The calculation leaves out thermal and zero-point expansion."]}, "run_times": {"this_property": ["Our DFT code, r²SCAN+rVV10 single point with density of states (52 atoms, 60 k-points, 420-point k-mesh for the density of states): 2.8 min on 16 vCPUs (AMD EPYC)."]}}